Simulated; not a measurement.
{"formula": "Ba6Pt3Ag", "space_group": "P2_1/m", "property": "orbital make-up of the electronic states", "method": {"name": "r²SCAN, with Löwdin's projections of the states", "program": "our DFT code", "known_error": "In our tests on 61 crystals, our DFT code and VASP agreed within 0.05 eV on a centre and 1 point on a share nine times in ten, but another choice of orbitals often changes a share by 10 to 60% of itself, and typically moves a centre by 0.1 eV, or by 0.3 for an early metal's d and 0.7 for a metal's p."}, "notes": ["Our DFT code projects the states on free atoms' orbitals, made orthogonal by Löwdin's method, and our own script averages over energy, so counts and shares are approximate.", "A shell's centre is the mean energy of the middle 80% of its filled states, over all its element's atoms, and its marks are the means around their 10% and 90% points. Its count includes its share of the bonds, so a formally empty shell has one too.", "Energies are from the Fermi level, and states are counted down to −12 eV, or −17 for Ba 5p. A shell may have gaps between its marks, so its centre is a mean and needn't be a level. Weight in a distant band can pull a mark far out, and the centre too.", "Densities of states are of both spins, and are converged to about 5%, except beside narrow peaks and in dips. Those at the Fermi level are averaged over about 0.1 eV, so beside a steep edge they take in its tail.", "The rest of the states lies in shells that aren't named, such as most elements' outer s, or in no orbital, as between the atoms. Most metals' empty p shells aren't projected on, so their neighbours' counts and shares take in part of that weight.", "The empty d shell of Ba is projected on for the shares, and not for the counts.", "The d shell of Ba is wide enough to take in part of the neighbours' states, so its weight at the Fermi level can be too high.", "These states are calculated without spin–orbit coupling, which would split Ba 5p and Pt 5d."], "structure": {"cell": {"a": 13.106, "b": 4.647, "c": 13.308, "beta": 108.87}, "sites": [["Ba", "2e", 0.038, 0.25, 0.3961], ["Ba", "2e", 0.1062, 0.25, 0.9436], ["Ba", "2e", 0.3723, 0.25, 0.5391], ["Ba", "2e", 0.5744, 0.25, 0.9109], ["Ba", "2e", 0.7189, 0.25, 0.2409], ["Ba", "2e", 0.7834, 0.25, 0.7376], ["Pt", "2e", 0.0527, 0.25, 0.166], ["Pt", "2e", 0.342, 0.25, 0.9214], ["Pt", "2e", 0.805, 0.25, 0.5011], ["Ag", "2e", 0.445, 0.25, 0.3009]], "relaxed_in": "r²SCAN", "starting_structure": "a calculated one from the Alexandria database"}, "values": {"filled_shells": {"Ba 5p": {"electrons_per_atom": 6.0, "centre_eV": -14.14, "lower_mark_eV": -14.5, "upper_mark_eV": -13.9}, "Pt 5d": {"electrons_per_atom": 9.5, "centre_eV": -2.88, "lower_mark_eV": -3.2, "upper_mark_eV": -2.7}, "Ag 4d": {"electrons_per_atom": 9.9, "centre_eV": -4.84, "lower_mark_eV": -4.9, "upper_mark_eV": -4.8}}, "states_at_the_fermi_level_per_eV_per_atom": 0.64, "mean_states_per_eV_per_atom_in_ranges_from_the_fermi_level": {"−1.5 to 0 eV": 0.33, "−0.3 to 0 eV": 0.49, "0 to 0.3 eV": 0.65, "0 to 1.5 eV": 1.01}, "shares_at_the_fermi_level_percent": {"Ba 5d": 63, "Pt 5d": 3, "the rest": 34}, "states_at_the_fermi_level_per_eV_per_atom_of_its_element": {"Ba 5d": 0.67, "Pt 5d": 0.055, "Ag 4d": 0.019}}, "ground_state": {"method": "r²SCAN", "program": "our DFT code", "energy_above_hull_meV_per_atom": 31, "magnetic_order": "none"}, "notes_on_the_results": {"notes": ["Within 1.5 eV of the Fermi level the density of states, per eV and atom and averaged over about 0.1 eV, is highest (1.57) at +1.25 eV. Unaveraged, it is under 0.002, as in a gap or a very light band, from about −2.13 to −1.18 eV."]}, "run_times": {"this_property": ["Our DFT code, r²SCAN single point with density of states, 2 runs (20 atoms, 72 k-points, 504-point k-mesh for the density of states): 1.9 to 2.4 min each on 16 vCPUs (AMD EPYC).", "Of these, the runs added for the analysis of the shells (methods run: r²SCAN) used 31 vCPU-minutes.", "Of these, the runs added for the analysis of the Fermi level (methods run: r²SCAN) used 38 vCPU-minutes.", "A calculation may also rest on runs that weren't added for it."]}}